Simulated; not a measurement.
{"material": "amorphous SiO₂/largely crystalline HfO₂ with an oxide layer of Ta, at 10.9×10¹⁴ cations/cm²", "family": "thinner and thicker dipole layers between amorphous silica and largely crystalline hafnia", "design": {"dopant": "Ta", "codopant": null, "share": 50, "cations": 12}, "added_cations_1e14_per_cm2": {"Ta": 10.88}, "method": "Learned potentials made this structure. NEP89 quenched the two films, and PET-MAD relaxed them, and then, with every mass set to 25 u, melted the middle of the stack at 5000 K, held it at 3200 K for 4.5 ps, cooled it to 1400 K in 9 ps and then to 100 K, and relaxed it. r²SCAN at 500 eV (PAW, Γ point, dipole correction) then relaxed it for up to 12 steps, towards 0.12 eV/Å. Atoms tagged 0 stayed where the potentials put them, and those tagged 2 moved as one body. The undoped stacks' and crystalline oxides' values were calculated beforehand in the DFT code, with the same PAW files. A threshold shift is the vacuum step of a blank, which is the same stack with a layer of HfO₂, less this stack's. The blank's layer has as many cations as this one. What HSE06 adds to the blank is taken from a blank with eight. No cell was tested for whether bonds still join the silica to the hafnia.", "check_against_measurements": "At this dose the method failed its check. With La, Al and Y, mean shifts from the blank were 0.37 V off, where predicting no shift gives 0.29, though the three came out in the measured order. From the stack with no layer, which wasn't the check's zero, they were 0.20 V off. The measured values were interpolated or scaled from other doses, and the other elements and quantities are unchecked at this one. Measured with Ta alone, in other stacks: about +0.1 V from a cap of unknown dose (Sato et al., VLSI Symposium 2008).", "limits": "There is no silicon channel, gate metal or fixed charge, and the layer was put at the interface by hand. The potentials have no explicit long-range electrostatics. PET-MAD's energies favour large dipoles more than r²SCAN's do, so it probably exaggerates differences between layers. The slab's free faces can set its gap. The melt's height is fixed by an assumed volume for each oxide, which the added thickness mostly repeats.", "note": "This is one small glass. Its step scatters from glass to glass by 0.6 to 1.2 V, depending on the layer, so only the mean of many is a prediction. A state's shares are as the DFT code divides it among the atoms, and another division would give other shares.", "zero_of_the_shifts": "The blank only adds HfO₂ to HfO₂, which should shift nothing, yet its vacuum step lies 0.41 ± 0.05 V from that of the stack with no layer, for an unknown cause. So the zero of these shifts is unsure by about that much, and those from the blank were mostly more negative than the measured ones. This layer's mean shift is negative from the blank and positive from the stack with no layer, so the calculation doesn't show which way it moves a threshold.", "threshold_shift_of_all_cells_V": {"mean": -0.365, "standard_error": 0.061, "cells": 128, "mean_from_the_stack_with_no_layer": 0.045}, "r2SCAN": {"vacuum_step_hafnia_less_silica_eV": -0.933, "slab_gap_eV": 3.564, "highest_filled_state_shares": {"Si": 0.0, "O": 0.95, "Hf": 0.05, "Ta": 0.0}, "lowest_empty_state_shares": {"Si": 0.01, "O": 0.36, "Hf": 0.03, "Ta": 0.6}, "threshold_shift_V": -0.82, "largest_force_left_eV_per_angstrom": 0.128, "dopants": {"Ta": {"effective_coordination_number": 5.12, "oxygen_bond_angstrom": 1.941, "share_of_its_oxygens_on_Si": 0.28, "share_of_its_oxygens_on_Hf": 0.47}}, "Si_O_Si_bridges": 41, "oxygens_on_one_Si": 14, "O_O_bonds": 0}, "structure_from_the_learned_potentials": {"cell_angstrom": [10.5, 10.5, 31.0], "elements": "Si O O O O O O O O O Si O Si O O Si Si Si O O O O Si O O O O O Si O O Si O O O Si Si O O O O O O O O Si O Si O O Si Si Si O Si Si Si Si O O Si O O Si O O O Si O O Si O O O Hf Hf Hf O O Hf Hf O O O O Hf O O O Hf O O Hf O O O Hf O O Hf Hf Hf O Hf O O O O Hf O Hf O O O Hf Hf O O O O Hf O Hf O Hf O O O O Hf O O O O O O O Hf O O O O Hf Hf O O O O O O O O Ta O Ta O O Ta Ta Ta O O O O O O O Ta Ta O O O Ta O Ta Ta O O O O Ta O O O Ta O", "tags": "101111111000101100001001001001001111110001001000101111111000110011000111211211111111222211121212121221211221222221112122212122121222112111211222111111111111111111111111111111111111111111", "positions_angstrom": [[6.444, 4.132, 11.268], [1.604, 3.578, 8.428], [8.925, 1.622, 9.498], [0.026, 3.133, 10.697], [6.204, 5.33, 12.336], [8.213, 9.628, 9.568], [1.98, 0.227, 15.182], [6.168, 4.696, 9.781], [5.042, 9.798, 10.828], [5.848, 6.997, 8.791], [1.526, 3.075, 6.895], [8.261, 9.441, 5.163], [9.111, 2.38, 10.909], [1.726, 1.472, 6.829], [8.767, 8.036, 11.676], [1.604, 6.832, 13.418], [8.939, 3.014, 5.81], [4.393, 4.19, 6.837], [9.164, 0.213, 7.287], [5.529, 4.785, 5.778], [4.228, 1.501, 9.728], [5.599, 0.946, 5.992], [9.341, 0.075, 5.669], [8.548, 6.99, 9.403], [7.541, 5.536, 7.348], [2.897, 3.779, 6.231], [5.268, 3.083, 11.58], [0.413, 10.182, 5.407], [8.28, 0.438, 8.607], [2.235, 7.157, 11.967], [4.138, 5.215, 8.069], [7.196, 8.347, 5.796], [1.392, 5.289, 10.368], [6.48, 0.381, 12.922], [0.123, 8.765, 9.879], [9.924, 3.265, 17.045], [1.568, 8.921, 9.169], [9.134, 1.277, 12.134], [1.435, 9.415, 7.647], [3.192, 10.084, 5.759], [8.231, 4.339, 5.106], [0.218, 2.365, 15.974], [5.116, 2.912, 7.532], [6.744, 0.899, 8.322], [4.459, 9.464, 13.566], [7.1, 5.345, 5.788], [7.702, 2.66, 6.833], [7.386, 6.855, 8.292], [2.599, 9.958, 9.879], [7.171, 6.848, 5.108], [1.387, 3.712, 10.05], [5.014, 5.725, 9.307], [3.964, 2.258, 11.134], [7.909, 3.444, 11.237], [4.139, 10.399, 9.554], [9.062, 8.368, 10.134], [4.996, 10.407, 12.357], [1.708, 10.411, 6.391], [7.702, 8.119, 7.325], [9.097, 1.572, 5.018], [5.911, 6.258, 13.638], [4.361, 6.616, 14.004], [4.488, 10.1, 7.988], [6.295, 1.896, 7.13], [2.279, 7.474, 9.275], [3.907, 1.119, 12.304], [5.653, 8.899, 5.813], [4.717, 10.113, 6.379], [10.487, 3.394, 6.32], [2.613, 3.093, 10.927], [2.458, 6.476, 10.531], [4.005, 5.994, 10.522], [4.727, 6.009, 25.982], [1.342, 6.12, 22.178], [2.524, 4.535, 18.32], [6.166, 9.512, 24.455], [9.952, 2.51, 19.947], [8.382, 5.558, 13.844], [4.574, 8.988, 18.949], [5.0, 2.502, 20.57], [2.289, 7.92, 21.863], [6.204, 0.726, 20.506], [3.696, 2.423, 22.075], [6.522, 5.994, 22.316], [2.285, 6.011, 25.931], [0.915, 2.511, 24.45], [9.977, 9.511, 25.982], [5.051, 0.762, 24.164], [4.162, 7.627, 21.295], [2.759, 7.791, 18.297], [8.809, 4.324, 19.956], [10.3, 7.761, 24.167], [5.043, 9.452, 20.939], [5.052, 7.76, 24.168], [8.284, 0.628, 15.733], [10.301, 4.262, 24.166], [10.398, 9.681, 20.425], [2.285, 2.512, 25.923], [3.552, 9.735, 22.214], [8.831, 4.26, 25.559], [6.168, 2.511, 24.46], [7.674, 4.244, 21.761], [9.977, 6.011, 25.982], [7.966, 7.694, 21.84], [8.779, 9.074, 18.031], [5.051, 4.26, 24.168], [2.327, 0.759, 23.968], [9.754, 7.702, 20.447], [0.916, 6.012, 24.456], [2.285, 9.515, 25.928], [3.579, 4.259, 25.556], [7.536, 2.514, 25.938], [7.579, 4.257, 23.975], [3.24, 3.633, 19.924], [2.386, 0.88, 21.806], [2.329, 4.135, 21.847], [7.579, 0.766, 23.975], [1.217, 2.468, 22.445], [7.578, 7.761, 23.974], [4.726, 9.51, 25.979], [3.579, 0.759, 25.553], [1.802, 8.637, 19.967], [6.165, 6.01, 24.458], [4.493, 0.773, 16.245], [3.58, 7.759, 25.557], [7.536, 9.514, 25.928], [6.483, 9.45, 22.365], [2.329, 4.263, 23.969], [1.012, 9.559, 22.235], [8.83, 7.76, 25.558], [9.979, 2.51, 25.979], [10.3, 0.76, 24.164], [6.539, 7.619, 20.411], [0.903, 1.022, 20.34], [4.726, 2.508, 25.982], [3.818, 0.695, 20.087], [0.462, 3.724, 18.207], [7.724, 0.756, 21.798], [7.536, 6.012, 25.93], [8.924, 9.582, 21.866], [9.018, 5.878, 21.846], [2.328, 7.761, 23.973], [0.916, 9.511, 24.454], [8.831, 0.76, 25.558], [6.109, 4.321, 20.32], [6.411, 2.561, 22.259], [2.612, 2.583, 17.254], [4.011, 5.258, 21.801], [6.805, 7.585, 13.59], [2.537, 6.021, 16.741], [5.026, 2.172, 18.393], [4.333, 4.493, 17.135], [8.157, 0.722, 13.694], [4.033, 6.252, 19.057], [7.748, 4.225, 14.972], [0.034, 0.404, 17.719], [3.799, 8.406, 16.474], [3.647, 5.346, 15.317], [3.244, 9.322, 14.996], [10.171, 5.755, 20.137], [0.022, 6.888, 13.306], [8.881, 0.612, 19.827], [9.056, 7.529, 15.54], [3.879, 3.513, 14.875], [6.522, 3.034, 16.091], [6.565, 0.125, 17.863], [0.641, 4.117, 20.681], [4.52, 0.254, 18.19], [5.172, 6.072, 20.61], [9.079, 4.408, 16.287], [6.062, 5.3, 14.992], [2.024, 8.128, 14.329], [8.356, 0.439, 17.606], [8.892, 2.459, 21.684], [9.719, 7.672, 17.246], [1.497, 1.093, 16.798], [1.464, 6.106, 19.235], [9.442, 6.202, 18.338], [0.984, 8.147, 17.279], [8.046, 2.694, 13.994], [8.766, 7.566, 13.532], [8.912, 9.524, 13.784], [8.868, 2.376, 17.977], [2.658, 10.353, 17.82], [4.754, 2.725, 16.462], [2.097, 5.473, 14.163]]}, "structure_after_r2SCAN": {"cell_angstrom": [10.5, 10.5, 31.0], "elements": "Si O O O O O O O O O Si O Si O O Si Si Si O O O O Si O O O O O Si O O Si O O O Si Si O O O O O O O O Si O Si O O Si Si Si O Si Si Si Si O O Si O O Si O O O Si O O Si O O O Hf Hf Hf O O Hf Hf O O O O Hf O O O Hf O O Hf O O O Hf O O Hf Hf Hf O Hf O O O O Hf O Hf O O O Hf Hf O O O O Hf O Hf O Hf O O O O Hf O O O O O O O Hf O O O O Hf Hf O O O O O O O O Ta O Ta O O Ta Ta Ta O O O O O O O Ta Ta O O O Ta O Ta Ta O O O O Ta O O O Ta O", "tags": "101111111000101100001001001001001111110001001000101111111000110011000111211211111111222211121212121221211221222221112122212122121222112111211222111111111111111111111111111111111111111111", "positions_angstrom": [[6.502, 4.137, 11.178], [1.604, 3.578, 8.428], [8.969, 1.638, 9.438], [0.069, 3.185, 10.66], [6.355, 5.374, 12.203], [8.242, 9.632, 9.564], [1.936, 0.388, 14.848], [6.174, 4.668, 9.694], [5.06, 9.834, 10.821], [5.848, 6.997, 8.791], [1.526, 3.075, 6.895], [8.261, 9.441, 5.163], [9.172, 2.411, 10.832], [1.726, 1.472, 6.829], [8.876, 8.041, 11.624], [1.71, 7.05, 13.386], [8.939, 3.014, 5.81], [4.393, 4.19, 6.837], [9.164, 0.213, 7.287], [5.529, 4.785, 5.778], [4.246, 1.533, 9.715], [5.599, 0.946, 5.992], [9.341, 0.075, 5.669], [8.563, 6.986, 9.381], [7.541, 5.536, 7.348], [2.897, 3.779, 6.231], [5.316, 3.124, 11.558], [0.413, 10.182, 5.407], [8.28, 0.438, 8.607], [2.211, 7.298, 11.87], [4.138, 5.215, 8.069], [7.196, 8.347, 5.796], [1.428, 5.345, 10.325], [6.535, 0.501, 12.824], [0.168, 8.738, 9.831], [9.937, 3.37, 16.827], [1.617, 8.932, 9.158], [9.231, 1.32, 12.047], [1.435, 9.415, 7.647], [3.192, 10.084, 5.759], [8.231, 4.339, 5.106], [0.2, 2.513, 15.69], [5.116, 2.912, 7.532], [6.744, 0.899, 8.322], [4.555, 9.561, 13.583], [7.1, 5.345, 5.788], [7.702, 2.66, 6.833], [7.386, 6.855, 8.292], [2.608, 9.998, 9.876], [7.171, 6.848, 5.108], [1.431, 3.764, 10.038], [5.02, 5.722, 9.298], [4.003, 2.307, 11.117], [7.955, 3.451, 11.126], [4.151, 10.429, 9.553], [9.111, 8.364, 10.084], [5.04, 10.471, 12.342], [1.708, 10.411, 6.391], [7.702, 8.119, 7.325], [9.097, 1.572, 5.018], [5.984, 6.363, 13.44], [4.413, 6.647, 13.68], [4.488, 10.1, 7.988], [6.295, 1.896, 7.13], [2.373, 7.508, 9.222], [3.942, 1.177, 12.287], [5.653, 8.899, 5.813], [4.717, 10.113, 6.379], [10.487, 3.394, 6.32], [2.666, 3.161, 10.907], [2.497, 6.526, 10.5], [4.032, 6.0, 10.531], [4.779, 6.108, 25.686], [1.358, 6.214, 21.844], [2.573, 4.59, 18.051], [6.218, 9.611, 24.16], [10.019, 2.624, 19.732], [8.484, 5.683, 13.703], [4.603, 9.053, 18.684], [5.05, 2.597, 20.256], [2.306, 8.035, 21.544], [6.207, 0.812, 20.238], [3.756, 2.476, 21.764], [6.57, 6.096, 22.022], [2.338, 6.11, 25.635], [0.968, 2.61, 24.154], [10.03, 9.61, 25.686], [5.103, 0.861, 23.868], [4.176, 7.7, 20.986], [2.824, 7.798, 18.008], [8.903, 4.432, 19.75], [10.352, 7.86, 23.872], [5.093, 9.515, 20.66], [5.104, 7.859, 23.873], [8.371, 0.72, 15.611], [10.354, 4.361, 23.87], [10.408, 9.771, 20.076], [2.338, 2.61, 25.628], [3.601, 9.817, 21.912], [8.884, 4.358, 25.263], [6.221, 2.61, 24.165], [7.723, 4.337, 21.493], [10.03, 6.109, 25.686], [8.032, 7.799, 21.579], [9.01, 9.208, 18.085], [5.104, 4.358, 23.872], [2.379, 0.857, 23.673], [9.873, 7.78, 20.321], [0.969, 6.111, 24.16], [2.338, 9.613, 25.633], [3.631, 4.357, 25.26], [7.589, 2.612, 25.642], [7.632, 4.355, 23.679], [3.315, 3.699, 19.636], [2.413, 0.947, 21.514], [2.428, 4.2, 21.571], [7.631, 0.865, 23.679], [1.272, 2.546, 22.143], [7.63, 7.859, 23.678], [4.779, 9.609, 25.684], [3.632, 0.858, 25.258], [1.83, 8.752, 19.641], [6.218, 6.108, 24.162], [4.618, 0.814, 15.903], [3.633, 7.858, 25.262], [7.588, 9.613, 25.633], [6.539, 9.538, 22.075], [2.381, 4.361, 23.674], [1.058, 9.663, 21.938], [8.883, 7.859, 25.262], [10.032, 2.608, 25.683], [10.352, 0.859, 23.868], [6.599, 7.719, 20.14], [0.921, 1.093, 20.064], [4.779, 2.607, 25.687], [3.814, 0.765, 19.718], [0.532, 3.764, 17.953], [7.748, 0.866, 21.523], [7.589, 6.111, 25.635], [8.96, 9.706, 21.538], [9.069, 5.958, 21.662], [2.381, 7.859, 23.678], [0.968, 9.61, 24.158], [8.884, 0.859, 25.263], [6.168, 4.408, 20.024], [6.451, 2.663, 21.963], [2.681, 2.619, 16.953], [4.087, 5.328, 21.529], [6.849, 7.699, 13.41], [2.6, 6.085, 16.547], [5.087, 2.218, 18.084], [4.386, 4.535, 16.881], [8.217, 0.825, 13.587], [4.139, 6.301, 18.768], [7.798, 4.349, 14.798], [0.107, 0.525, 17.479], [3.996, 8.289, 16.26], [3.75, 5.462, 15.086], [3.371, 9.549, 15.054], [10.285, 5.852, 20.002], [0.124, 7.144, 13.438], [8.873, 0.783, 19.573], [8.887, 7.671, 15.518], [3.967, 3.639, 14.595], [6.566, 3.129, 15.856], [6.619, 0.135, 17.644], [0.743, 4.183, 20.422], [4.592, 0.296, 17.909], [5.241, 6.162, 20.334], [9.084, 4.556, 16.153], [6.12, 5.452, 14.832], [2.234, 8.315, 14.251], [8.424, 0.526, 17.481], [8.939, 2.559, 21.453], [9.758, 7.764, 17.122], [1.477, 1.234, 16.438], [1.574, 6.168, 19.01], [9.549, 6.298, 18.21], [1.025, 8.162, 16.985], [8.135, 2.808, 13.852], [8.818, 7.676, 13.484], [8.94, 9.626, 13.694], [8.894, 2.477, 17.755], [2.799, 10.303, 17.213], [4.798, 2.789, 16.164], [2.157, 5.618, 14.025]]}, "run_times": ["melt and quench of 2 cells with the learned potential PET-MAD, 64 runs (186 atoms): 2,757 to 5,511 s each on 4 vCPUs (AMD EPYC, Intel Xeon).", "r²SCAN relaxation, 128 runs (186 atoms): 140 to 1,916 s each on 16 vCPUs (AMD EPYC, Intel Xeon).", "HSE06 single point, 4 runs (186 atoms): 699 to 1,373 s each on 16 vCPUs (AMD EPYC, Intel Xeon)."]}